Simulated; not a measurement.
{"formula": "Ba2OsO5(OH)", "space_group": "Cm", "property": "effective masses", "method": {"name": "r²SCAN without spin–orbit coupling or phonons, as the bare bands' conductivity masses, averaged over each edge's carriers at 300 K", "program": "The DFT code and BoltzTraP2 26.3.1", "known_error": "We have no test on magnets or on bands as narrow as its holes', whose masses depend strongly on the functional, and whose real carriers often hop as small polarons."}, "notes": ["A carrier's mass is the harmonic mean over directions.", "The distance to the next band is the least at one k-point, among the states within 0.1 eV of the edge.", "Spin–orbit coupling on its heavy atoms can change the masses markedly.", "The moments are held in their order, which a real crystal may have lost at 300 K. Another order, even of nearly the same energy, can halve or double a heavy mass.", "Values are capped at 50 mₑ. A heavier mass is only rough, and the interpolation's noise can make it far too light.", "The remaining notes are on the crystal's structure and ground state.", "The magnetic orders were compared without spin–orbit coupling, which is strong on Os, and can change which is lowest.", "r²SCAN can choose the wrong magnetic order, or give one to a crystal that really has none."], "caution": "Some of these results are doubtful; see the notes after them.", "structure": {"cell": {"a": 8.005, "b": 9.055, "c": 5.479, "beta": 133.03}, "sites": [["Ba", "4b", 0, 0.2367, 0], ["Os", "2a", 0.5013, 0, 0.5041], ["O", "2a", 0.1829, 0, 0.3986], ["O", "2a", 0.2842, 0, 0.0513], ["O", "2a", 0.6197, 0, 0.9236], ["O", "2a", 0.7565, 0, 0.5733], ["O", "4b", 0.4972, 0.2108, 0.5021], ["H", "2a", 0.1889, 0, 0.5813]], "relaxed_in": "r²SCAN", "starting_structure": "a calculated one from the Alexandria database"}, "values": {"electron_mass_mₑ": 2.8, "electron_masses_by_direction_mₑ": {"along b": 2.4, "at 2° from c": 2.7, "at 2° from the normal to the bc plane": 3.5}, "electron_density_of_states_mass_mₑ": 2.6, "effective_density_of_conduction_states_at_300_K_per_cm3": 1e+20, "distance_to_the_next_conduction_band_of_its_spin_eV": 0.32, "hole_mass_mₑ": 7.1, "hole_masses_by_direction_mₑ": {"along b": 4.1, "at 4° from the normal to the ab plane": 5.8, "at 4° from a": "over 50"}, "hole_density_of_states_mass_mₑ": 7.7, "effective_density_of_valence_states_at_300_K_per_cm3": 5.4e+20, "distance_to_the_next_valence_band_of_its_spin_eV": 1.57}, "ground_state": {"method": "r²SCAN", "program": "dft", "energy_above_hull_meV_per_atom": 0, "magnetic_order": "antiferromagnetic"}, "notes_on_the_results": {"notes": ["Holes: 4.12 mₑ along b, 5.78 at 4° from the normal to the ab plane and 200 at 4° from a, with a harmonic mean of 7.13. Their density-of-states mass, with all bands and valleys, is 7.72 mₑ. At the edge's own wavevector, the next band of its spin lies 1.71 eV lower. Among the states within 0.1 eV of the edge, that vertical distance falls to about 1.57 eV.", "The gap of these bands, 0.33 eV, is well under HSE06's, 1.49, but HSE06 can overstate the gaps of such compounds, so either may be the nearer.", "The real crystal may be a metal, without these band edges.", "The magnetic cell is twice as large as the crystal's primitive cell. That folds the bands, so the next band can be the same one, brought from another wavevector.", "The remaining notes are on the crystal's structure and ground state.", "Without a U, the gap in r²SCAN of a compound with moments on an open d shell can be several times too narrow."]}, "run_times": {"this_property": ["r²SCAN single point with band energies, 4 runs (20 atoms, 128 k-points, spin-polarised): from 47 s (bands at 56 k-points) to 1.9 min (bands at 320 k-points) on 16 vCPUs (Intel Xeon), summing to 5.0 min.", "BoltzTraP2, band interpolation and Boltzmann transport (20 atoms, 6 bands, 225 irreducible k-points): 3 s on 4 vCPUs (AMD EPYC).", "Together these used 80 vCPU-minutes."]}}